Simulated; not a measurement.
{"formula": "ScRhBi", "space_group": "F-43m", "property": "plasma frequency and Fermi velocity", "method": {"name": "r²SCAN", "program": "The DFT code and BoltzTraP2 26.3.1", "known_error": "In our tests on 28 metals, its plasma frequencies missed the measured ones by 13% in the median and were mostly too high, most of all in the magnets Fe and FeSn, at 1.7 and 2.6 times the measured."}, "notes": ["BoltzTraP2 interpolated the bands from 120 irreducible k-points. The sums over the Fermi surface are at 300 K, without spin–orbit coupling. The plasma frequency is Drude's, unscreened. All electrons are taken to have one mean free path λ, which isn't calculated. Correlations that make electrons heavier are left out."], "values": {"plasma_frequency_eV": 4.43, "rms_fermi_velocity_1e5_m_per_s": 4.38, "resistivity_times_mean_free_path_1e-16_ohm_m2": 11.7}, "structure": {"cell": {"a": 6.41}, "sites": [["Sc", "4a", 0, 0, 0], ["Rh", "4c", 0.25, 0.25, 0.25], ["Bi", "4b", 0.5, 0.5, 0.5]], "relaxed_in": "r²SCAN", "starting_structure": "a calculated one, made by putting other elements into a structure from the Materials Project or the Crystallography Open Database and relaxing it with the learned potential PET-OMat"}, "ground_state": {"method": "r²SCAN", "program": "dft", "energy_above_hull_meV_per_atom": 0, "magnetic_order": "none"}, "notes_on_the_results": {"notes": ["On their own k-mesh, these sums have 0.86 states per eV and atom at the Fermi level."]}, "run_times": {"this_property": ["r²SCAN single point with band energies, 3 runs (3 atoms, 9×9×9 k-mesh): from 8 s (bands at 47 k-points) to 11 s (bands at 320 k-points) on 4 vCPUs (AMD EPYC), summing to 28 s.", "BoltzTraP2, band interpolation and Boltzmann transport, 2 runs (3 atoms, 3 bands): 5 s (47 irreducible k-points) and 5 s (120 irreducible k-points) on 4 vCPUs (AMD EPYC).", "Together these used 2.5 vCPU-minutes."]}}